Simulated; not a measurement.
{"formula": "Pb3ZrTi2O9", "space_group": "Cm", "property": "point defect", "of": {"defect": "Al on Ti's site", "site": ["Ti", "2a", 0.3055, 0, 0.8242]}, "method": {"name": "r²SCAN supercell at one k-point, searched from several starting structures in PBEsol, relaxed in VASP, given its energies by single points in our DFT code, corrected for its size, and set against HSE06's band edges", "program": "VASP 6.6.1 for the supercells' structures, with our DFT code for their energies, our DFT code for the band edges and the permittivity, and pydefect 0.10.1 for the correction", "known_error": "Twenty-four acceptors' levels were 0.26 eV from measured ones on average, and mostly too deep, and localised holes were up to 0.8 eV too deep; formation energies were 0.5 eV off for Schottky and Frenkel pairs, nearly all in halides, and a like calculation of neutral oxygen vacancies was 0.8 eV off. All those tests but the oxygen vacancies' had VASP's energies for the supercells, and not our DFT code's. The cells weren't relaxed again in our DFT code, which would usually change the energies only slightly. A capture's relaxation and emission peak are more sensitive to that."}, "notes": ["The remaining notes are on the crystal's structure and ground state.", "The gap in r²SCAN is typically 20 to 30% too narrow, by our tests."], "caution": "Some of these results are doubtful; see the notes after them.", "structure": {"cell": {"a": 10.277, "b": 5.603, "c": 7.035, "beta": 85.87}, "sites": [["Pb", "2a", 0, 0, 0], ["Pb", "2a", 0.3346, 0, 0.3257], ["Pb", "2a", 0.6577, 0, 0.6918], ["Zr", "2a", 0.976, 0, 0.4957], ["Ti", "2a", 0.3055, 0, 0.8242], ["Ti", "2a", 0.6511, 0, 0.1651], ["O", "2a", 0.1192, 0, 0.6615], ["O", "2a", 0.4409, 0, -0.0332], ["O", "2a", 0.7878, 0, 0.3039], ["O", "4b", 0.0345, 0.2623, 0.297], ["O", "4b", 0.1962, 0.2527, -0.0254], ["O", "4b", 0.358, 0.2449, 0.6414]], "relaxed_in": "r²SCAN", "starting_structure": "a calculated one from the Materials Project"}, "values": {"host_band_gap_eV": 3.38, "stable_charges": [1, 0, -1], "transition_levels": [{"charges": "+1/0", "above_valence_band_eV": null, "below_conduction_band_eV": null}, {"charges": "0/-1", "above_valence_band_eV": 0.35, "below_conduction_band_eV": 3.03, "kind": "hole localised at the defect"}], "formation_energy_with_fermi_level_at_valence_band_top_eV": {"+1": null, "0": 1.52, "-1": 1.87}, "formation_energy_with_fermi_level_in_mid_gap_eV": 0.17, "growth_for_these_energies": {"favours_the_defect": "most", "chemical_potentials_from_elements_at_0_K_eV": {"Al": -6.62, "Ti": -8.03}, "in_equilibrium_with": ["the phases into which the crystal would decompose, in its place", "O₂ gas at 1000 K and 1 bar", "solid PbO from the Materials Project", "solid PbTiO₃ from the Materials Project", "solid Al₂O₃ from the Materials Project"]}, "unpaired_electrons": {"+1": null, "0": 1, "-1": 0}, "capture_of_a_carrier": {"charge_before": 0, "captures": "electron", "zero_phonon_line_eV": 3.03, "relaxation_energy_eV": 0.87, "mean_phonon_energy_meV": 44, "huang_rhys_factor": 20.1, "classical_barrier_to_nonradiative_capture_eV": 1.33, "emission_peak_if_radiative_eV": 2.16, "emission_width_at_300_K_eV": 0.55}}, "ground_state": {"method": "r²SCAN", "program": "our DFT code", "energy_above_hull_meV_per_atom": 20, "magnetic_order": "none"}, "notes_on_the_results": {"notes": ["Charges from +3 to −1 were calculated, in a supercell of 90 atoms whose images lie 10.3 Å apart. There, at one mean-value k-point, away from Γ, VASP relaxed 16 defect structures with PBEsol, and then, with r²SCAN, the best at each charge that the defect held. A relaxation stops, often at its first step in the second functional, once it is predicted to gain under 4 meV more in the first or 8 meV in the second, and that gain is counted. One that runs out of steps may have up to 50 meV left. The size correction (after Kumagai and Oba) uses a static permittivity of 22 to 172 by axis. Of two sites it is on the one that is lowest at a charge of −1, by 0.02 eV in PBEsol. Its other charges were started only there, and on another site its levels may differ.", "Aligned by the mean electrostatic potential, HSE06's valence-band top lies 0.40 eV below r²SCAN's, and its conduction-band bottom 0.51 eV above r²SCAN's, whose gap is 2.48 eV with the supercell's settings. These values leave out spin–orbit coupling, which narrows the ground state's gap by 0.03 eV. Unless it is said below, a deep level stays put while those edges move, so its depth changes by that edge's shift.", "The formation energies and levels are from single points in our DFT code with r²SCAN, at the same k-point, on the structures that VASP relaxed: the perfect cell's and the defect's at charges of +3, +2, +1, 0 and −1, and also as the trapped hole distorts it. The elements' energies are our DFT code's too, as the chemical potentials are. The structures, the spins, the orbitals that decide which states count and the relaxation that follows a capture are VASP's. So are r²SCAN's own gap and band edges above, and the energy by which the perfect crystal traps a carrier, which therefore compares only roughly with the energies here.", "The level (+1/0) isn't settled, since if the localised hole comes out too deep, it comes out too near the valence band. At the level (0/−1) the hole is localised on a single O (one with 1 Al, 1 Pb and 1 Ti neighbours). Its energy is taken from the orbital that it empties, in the distorted cell with that orbital filled, since r²SCAN would spread it out, and moves with the valence-band top from r²SCAN to HSE06.", "At a charge of −1, it has 6 O at 1.88 to 2.09 Å, where Ti had 5 O at 1.77 to 2.05 Å. At a charge of +1, it has 6 O at 1.84 to 2.03 Å, where Ti had 5 O at 1.77 to 2.05 Å, and lies 0.4 Å off the site, and one O atom has moved 1.1 Å off its site, and two O have formed a bond of 1.52 Å. At a charge of 0 the defect has the localised hole. 69% of its orbital is on one O. The O's bond to Al, of 1.88 Å, hardly changes, its bond to Pb, of 2.34 Å, lengthens by 0.19 Å, and its bond to Ti, of 2.72 Å, lengthens by 0.10 Å.", "These energies put the crystal 20 meV per atom above its competing phases of other formulas, which is within the functional's error, so it is taken as level with them, which narrows the chemical potentials' range or fixes them.", "At a charge of 0 the defect can capture an electron from the conduction-band bottom, which frees 3.03 eV. The atoms then move, by 5.3 amu^½ Å in mass-weighted distance, and give 0.87 eV to phonons, so the emission peaks at 2.16 eV. Of that relaxation, 0.28 eV is the correction for the cell's size, mostly for the ions' polarisation beyond it. The motion and its forces are only those within the cell. By the forces that set off that motion, the phonons' mean energy is 44 meV, and so the Huang–Rhys factor is 20. That makes the band 0.46 eV wide at half its height in the cold, and 0.55 eV at 300 K. The two states' parabolas cross 1.3 eV up, which is the classical barrier to capture without light. Any error in HSE06's gap passes into these energies. Stiff modes rule the phonons' mean energy, so the Huang–Rhys factor is a lower bound. The electron is taken from its band's edge, though by this method it first traps itself in this crystal, by 0.20 eV, which would lower the zero-phonon line by as much. In our tests in GaN, this method's emission peaks were 0.15 to 0.9 eV too low.", "O₂ is taken as no richer than at 1000 K and 1 bar, and all else is at 0 K. With the Fermi level less than 1.52 eV below the conduction-band bottom its energy is below zero, so it would form until it had pushed the Fermi level back.", "The charge 0 is stable by only 0.14 eV, which is within this method's error, so it may not be stable at all. This Al has no valence electron left to give once the defect's charge is −1, so at +1 the further holes are on the host's atoms. Only the nearest neighbours are listed, so longer bonds may be left out. In such a compound of Pb and Ti, HSE06's gap may be too wide as well as too narrow, and the levels' depths err with it. The edges' error also passes into the formation energies of charged states, and of those with a shallow or localised carrier.", "With two or more holes, this defect may have a lower structure than the search found, since two O atoms can then bond, and not every pair was tried. So the values that this is likeliest to change aren't given, and the others are for the structures that were found."]}, "run_times": {"this_property": ["Our DFT code, r²SCAN single point (15 atoms, 48 k-points): 14 s on 4 vCPUs (Intel Xeon).", "Our DFT code, HSE06 single point with band energies (15 atoms, 48 k-points, bands at 4 k-points): 63 s on 16 vCPUs (AMD EPYC).", "Our DFT code, r²SCAN single point with band energies (15 atoms, 90 k-points, bands at 4 k-points): 22 s on 4 vCPUs (Intel Xeon).", "Our DFT code, r²SCAN DFPT Γ-point phonons, permittivity and Born charges with their ground state (15 atoms, 48 k-points, further k-points of its own for the field's response): 40 s on 16 vCPUs (AMD EPYC).", "Our DFT code, r²SCAN DFPT Γ-point phonons with their ground state (15 atoms, 240 k-points): 98 s on 16 vCPUs (AMD EPYC).", "pydefect, finite-size charge corrections, 25 runs: 2 to 6 s each on 4 vCPUs, summing to 85 s.", "Our DFT code, r²SCAN single point, 7 runs (90 atoms, 1 k-point): from 43 s to 84 s (spin-polarised) on 4 vCPUs (Intel Xeon), summing to 6.3 min.", "Our DFT code, r²SCAN single point with band energies (15 atoms, 90 k-points, bands at 16 k-points): 23 s on 4 vCPUs (Intel Xeon).", "Its runs, timed or not, include those on the perfect crystal, and any on an element, but not those behind its hull of competing phases."]}}